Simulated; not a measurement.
{"formula": "Ti8Ge2Sb", "space_group": "C2/m", "property": "Mössbauer parameters", "of": {"nucleus": "121Sb"}, "method": {"name": "r²SCAN", "program": "dft", "known_error": "In our tests its isomer shifts missed 16 measured ones by 0.5 mm/s on average, and its quadrupole couplings missed 83 measured ones of various elements, three of them Sb's, by 10% in the median."}, "notes": ["The parameters are for atoms at rest. Velocities are for the γ ray of 37.13 keV. The coupling is eQVzz, for the ground level's tabulated quadrupole moment Q of −543 mb (Stone, IAEA, INDC(NDS)-0833, 2021).", "The hyperfine field rests on the calculated magnetic order, leaves out its orbital and dipolar parts, and isn't given as a value. At Sb in Pd₂MnSb it was 15% too large (Phys. Rev. C 13, OSTI 7362589).", "The isomer shift is against InSb, from the density at the nucleus by a straight line that is fitted to the measured shifts of 16 sites. In our tests that line put InSb itself at +0.47 mm/s, and not at zero. How well it ranks similar crystals hasn't been tested.", "Spin–orbit coupling is left out, which can move the gradients at and beside Sb. In our tests it moved some heavy elements' by next to nothing, and Bi's in Bi₂Se₃ by over half.", "The gradients are those of the magnetic state, whose order, uneven filling of the orbitals or slight distortion can give a site a gradient or an asymmetry that the structure's symmetry forbids.", "The remaining notes are on the crystal's structure and ground state.", "r²SCAN can give a metal moments that are too large, or that the real one lacks, and can choose the wrong order."], "structure": {"cell": {"a": 13.959, "b": 4.365, "c": 6.948, "beta": 118.75}, "sites": [["Ti", "4i", 0.0931, 0, 0.454], ["Ti", "4i", 0.1802, 0, 0.9053], ["Ti", "4i", 0.3365, 0, 0.7633], ["Ti", "4i", 0.4681, 0, 0.256], ["Ge", "4i", 0.3012, 0, 0.3439], ["Sb", "2a", 0, 0, 0]], "relaxed_in": "r²SCAN", "starting_structure": "a calculated one from the Alexandria database"}, "values": {"sites": {"Sb": {"isomer_shift_mm_per_s": 2.8, "quadrupole_coupling_mm_per_s": 3.16, "Vzz_1e21_V_per_m2": -7.21, "asymmetry": 0.26, "Vzz_axis": "at 14° to its shortest bond (to Ti)", "contact_hyperfine_field_T": null}}}, "ground_state": {"method": "r²SCAN", "program": "dft", "energy_above_hull_meV_per_atom": 76, "magnetic_order": "antiferromagnetic"}, "notes_on_the_results": {"notes": ["At Sb the calculation gives a contact hyperfine field of zero.", "By Löwdin's projections, Sb's valence shell holds 1.50 s and 3.86 p electrons, of which the p orbital along the axis of Vzz holds 1.30 electrons, and the two across it 1.28 each on average. These counts move charge from anions to cations, so they compare only between sites with like neighbours, and to about 0.03 electron. In our tests an imbalance of under 0.2 electron followed the gradient poorly. In a few test crystals an s electron was worth about −19 mm/s of shift, and a p electron +1."]}, "run_times": {"this_property": ["r²SCAN single point with electric field gradients, 2 runs (22 atoms, spin-polarised): 70 s (240 k-points) and 2.1 min (504 k-points) on 16 vCPUs (AMD EPYC).", "r²SCAN single point (22 atoms, 240 k-points, spin-polarised): 1.8 min on 16 vCPUs (AMD EPYC).", "Together these used 80 vCPU-minutes."]}}